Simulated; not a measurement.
{"formula": "TlCrRuO6", "space_group": "P312", "property": "relaxed structure and formation energy", "method": {"name": "r²SCAN", "program": "our DFT code", "known_error": "On oxides and halides in our tests, it missed measured formation enthalpies by 0.07 eV per atom and volumes by 1% on average. Its competing phases and elements may have used any of our builds. Put on one zero, their energies agreed within 0.13 meV per atom in nine of ten, but about one magnetic run in fifty ended in another state."}, "notes": ["A learned potential took the relaxation's first steps, and DFT finished it. No distortion of lower symmetry was looked for, except any that an order of spins or orbitals brings, so the crystal may be unstable against one.", "The values with spin–orbit coupling rest on a further run, with no atom moved and the spins started along c. All the others leave it out. In our tests on six compounds, our DFT code and VASP differed by 0.01 eV per atom on average in the coupling's effect on the formation energy.", "The hull is built from a list of measured and predicted phases of these elements, in the same method. Most of those were relaxed by a learned potential and then loosely by DFT, which in a few left the potential's cell as it was.", "In our tests the cohesive energies of 22 transition metals missed by 0.4 eV per atom on average, and a compound carries its elements' errors in proportion.", "Without spin–orbit coupling, which lowers free atoms of Tl, Pb, Bi and Po, the cohesive energy is too high.", "Our list of phases has no other structure of this formula, so none was compared.", "Its gap is called direct or indirect in the zone of the magnetic cell, which is twice as large as the crystal's primitive cell and folds its bands.", "The magnetic orders were compared without spin–orbit coupling, which is strong on Ru, and can change which is lowest.", "r²SCAN can choose the wrong magnetic order, or give one to a crystal that really has none."], "caution": "Some of these results are doubtful; see the notes after them.", "structure": {"cell": {"a": 5.065, "c": 4.73}, "sites": [["Tl", "1a", 0, 0, 0], ["Cr", "1d", "1/3", "2/3", 0.5], ["Ru", "1f", "2/3", "1/3", 0.5], ["O", "6l", 0.3653, -0.0057, 0.7214]], "relaxed_in": "r²SCAN", "before_relaxation": {"source": "a calculated one from the Alexandria database", "space_group": "P312", "cell": {"a": 5.197, "c": 4.758}, "sites": [["Tl", "1a", 0, 0, 0], ["Cr", "1d", "1/3", "2/3", 0.5], ["Ru", "1f", "2/3", "1/3", 0.5], ["O", "6l", 0.3757, 0.0072, 0.7243]]}}, "values": {"formation_energy_eV_per_atom": -1.331, "energy_above_hull_meV_per_atom": 76, "cohesive_energy_eV_per_atom": 4.54, "band_gap_eV": 0.35, "gap_is_direct": false, "least_direct_gap_eV": 0.6, "density_g_per_cm3": 7.17, "volume_Å3_per_atom": 11.67, "magnetic_order": "antiferromagnetic", "kind_of_order_is_decided_in_this_method": false, "net_moment_μB_per_formula_unit": 0.0, "formation_energy_with_spin_orbit_eV_per_atom": -1.318, "band_gap_with_spin_orbit_eV": 0.32, "dimensions_of_bonding": 3, "is_polar": false, "nearest_neighbours_Å": {"Cr–O": 1.9, "Ru–O": 1.94, "Tl–O": 2.28}, "neighbours": {"Tl": "6 O at 2.28 Å [TlO₆ octahedron]", "Cr": "6 O at 1.90 Å [CrO₆ octahedron, angles 82 to 94°]", "Ru": "6 O at 1.94 Å [RuO₆ octahedron, angles 80 to 94°]", "O": "1 Cr at 1.90 Å, 1 Ru at 1.94 Å (Cr–O–Ru 99°) and 1 Tl at 2.28 Å"}, "shortest_distances_of_other_pairs_Å": {"Cr–Ru": 2.92, "Tl–Cr": 3.76, "Tl–Ru": 3.76}, "lowest_mixture_of_other_formulas": [{"formula": "TlCrO4", "space_group": "Pnma", "share_of_atoms": 0.667, "formation_energy_eV_per_atom": -1.513, "structure_is_from": "the Materials Project"}, {"formula": "RuO2", "space_group": "P4_2/mnm", "share_of_atoms": 0.333, "formation_energy_eV_per_atom": -1.193, "structure_is_from": "the Materials Project"}], "energy_above_that_mixture_meV_per_atom": 76}, "notes_on_the_results": {"notes": ["Through its 6 O, Tl shares corners with 6 Cr and 6 Ru. Through its 6 O, Cr shares edges with 3 Ru, and corners with 6 Tl. Through its 6 O, Ru shares edges with 3 Cr, and corners with 6 Tl.", "The formation energy is relative to hcp Tl, antiferromagnetic bcc Cr, hcp Ru and O₂ molecules.", "The magnetic order is undecided, since the states that were compared may fill their orbitals differently.", "In its magnetic order, a distortion strains the crystal by up to 0.9% and shifts atoms by up to 0.04 Å, which is averaged out in the structure that is given. Before that averaging, Cr has 6 O (2 at 1.84, 2 at 1.92 and 2 at 1.94 Å); Ru has 6 O (2 at 1.92, 2 at 1.93 and 2 at 1.96 Å).", "Spin–orbit coupling changes the gap by at most a third, and on average narrows the direct gaps by under a third of the least one, so the bands are taken not to be inverted by it.", "Without a U, the gap in r²SCAN of a compound with moments on an open d shell can be several times too narrow."]}, "run_times": {"relaxation_and_ground_state": ["The learned potential PET-OMat, first guess at the structure, which DFT may not use (9 atoms): 8 s on 4 vCPUs (AMD EPYC).", "Our DFT code, r²SCAN single point, 17 runs (9 atoms): from 10 s (7×7×7 k-mesh, light settings) to 32 s (6×6×6 k-mesh, spin-polarised, light settings) on 4 vCPUs (Intel Xeon), summing to 5.6 min.", "Our DFT code, r²SCAN single point, 17 runs (spin-polarised): from 8 s (18 atoms, 150 k-points, light settings) to 2.7 min (36 atoms, 96 k-points, light settings) on 16 vCPUs, summing to 9.8 min.", "Our DFT code, r²SCAN relaxation, 5 runs (spin-polarised): from 18 s (9 atoms, 8×8×8 k-mesh, 6 steps) to 57 s (18 atoms, 180 k-points, 8 steps) on 16 vCPUs, summing to 3.2 min.", "Our DFT code, r²SCAN single point with band energies, 4 runs (18 atoms, spin-polarised): from 11 s (72 k-points, bands at 12 k-points) to 49 s (180 k-points, bands at 185 k-points) on 16 vCPUs (Intel Xeon), summing to 2.0 min.", "Our DFT code, r²SCAN+SOC single point with band energies, 2 runs (18 atoms, 72 k-points): 32 s (bands at 12 k-points) and 45 s (with a search for the band edges over many further k-points) on 16 vCPUs (Intel Xeon).", "Together these used 4.7 vCPU-hours."]}}